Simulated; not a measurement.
{"formula": "TiPt2Ga2", "space_group": "Pmmn", "property": "plasma frequency and Fermi velocity", "method": {"name": "r²SCAN", "program": "The DFT code and BoltzTraP2 26.3.1", "known_error": "In our tests on 28 metals, its plasma frequencies missed the measured ones by 13% in the median and were mostly too high, most of all in the magnets Fe and FeSn, at 1.7 and 2.6 times the measured."}, "notes": ["BoltzTraP2 interpolated the bands from 512 irreducible k-points. The sums over the Fermi surface are at 300 K, without spin–orbit coupling. The plasma frequency is Drude's, unscreened. All electrons are taken to have one mean free path λ, which isn't calculated. Correlations that make electrons heavier are left out."], "structure": {"origin_choice": 2, "cell": {"a": 4.251, "b": 4.265, "c": 9.211}, "sites": [["Ti", "2a", 0.25, 0.25, 0.1846], ["Pt", "2b", 0.25, 0.75, 0.3387], ["Pt", "2b", 0.25, 0.75, 0.9756], ["Ga", "2a", 0.25, 0.25, 0.5035], ["Ga", "2a", 0.25, 0.25, 0.8186]], "relaxed_in": "r²SCAN", "starting_structure": "a calculated one from the Alexandria database"}, "values": {"plasma_frequency_eV": 3.65, "rms_fermi_velocity_1e5_m_per_s": 4.17, "resistivity_times_mean_free_path_1e-16_ohm_m2": 16.8, "lowest_plasma_frequency_eV": 1.72, "highest_plasma_frequency_eV": 4.49, "resistivity_times_mean_free_path_along_best_axis_1e-16_ohm_m2": 11.3, "resistivity_times_mean_free_path_along_worst_axis_1e-16_ohm_m2": 57.7}, "ground_state": {"method": "r²SCAN", "program": "dft", "energy_above_hull_meV_per_atom": 39, "magnetic_order": "none"}, "notes_on_the_results": {"notes": ["The plasma frequency is 4.49 eV along a, 4.09 along b and 1.72 along c, with a root mean square of 3.65. On their own k-mesh, these sums have 0.49 states per eV and atom at the Fermi level.", "The resistivity times λ is 11.3 × 10⁻¹⁶ Ω m² along a, 13.8 along b and 57.7 along c, with a harmonic mean of 16.8."]}, "run_times": {"this_property": ["r²SCAN single point with band energies, 5 runs (10 atoms, 294 k-points): from 10 s (bands at 92 k-points) to 23 s (bands at 320 k-points) on 16 vCPUs (AMD EPYC), summing to 84 s.", "BoltzTraP2, band interpolation and Boltzmann transport, 3 runs (10 atoms, 6 bands): from 3 s (92 irreducible k-points) to 4 s (512 irreducible k-points) on 4 vCPUs (Intel Xeon), summing to 10 s.", "Together these used 23 vCPU-minutes."]}}